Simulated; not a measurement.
{"formula": "IrPtGe2", "space_group": "Pmc2_1", "property": "relaxed structure and formation energy", "method": {"name": "r²SCAN", "program": "our DFT code", "known_error": "On alloys and other crystals with few anions or none in our tests, it missed measured formation enthalpies by 0.05 eV per atom and volumes by 1.5% on average. Its competing phases and elements may have used one too. Put on one zero, their energies agreed within 0.13 meV per atom in nine of ten, but about one magnetic run in fifty ended in another state."}, "notes": ["A learned potential took the relaxation's first steps, and DFT finished it. No distortion of lower symmetry was looked for, except any that an order of spins or orbitals brings, so the crystal may be unstable against one.", "The values with spin–orbit coupling rest on a further run, with no atom moved. All the others leave it out. In our tests on six compounds, our DFT code and VASP differed by 0.01 eV per atom on average in the coupling's effect on the formation energy.", "The hull is built from a list of measured and predicted phases of these elements, in the same method. Most of those were relaxed by a learned potential and then loosely by DFT, which in a few left the potential's cell as it was.", "In our tests the cohesive energies of 22 transition metals missed by 0.4 eV per atom on average, and a compound carries its elements' errors in proportion.", "The states at the Fermi level are averaged over about 0.1 eV.", "A label such as Ge1 counts that element's sites, in the structure's order.", "The formation energy is relative to fcc Ir, fcc Pt and diamond Ge."], "values": {"formation_energy_eV_per_atom": -0.457, "energy_above_hull_meV_per_atom": 0, "cohesive_energy_eV_per_atom": 5.6, "band_gap_eV": 0.0, "states_at_fermi_level_per_eV_per_atom": 0.14, "unenhanced_sommerfeld_coefficient_mJ_per_K2_per_mol_of_atoms": 0.33, "density_g_per_cm3": 13.86, "volume_Å3_per_atom": 15.95, "magnetic_order": "none", "formation_energy_with_spin_orbit_eV_per_atom": -0.428, "band_gap_with_spin_orbit_eV": 0.0, "states_at_fermi_level_with_spin_orbit_per_eV_per_atom": 0.15, "dimensions_of_bonding": 3, "is_polar": true, "nearest_neighbours_Å": {"Ir–Ge": 2.47, "Pt–Ge": 2.47}, "neighbours": {"Ir": "6 Ge (3 at 2.47, 1 at 2.54 and 2 at 2.61 Å), 2 Ir at 2.84 Å and 2 Pt at 3.10 Å", "Pt": "6 Ge at 2.47 to 2.71 Å, 2 Pt at 2.86 Å and 2 Ir at 3.10 Å", "Ge1": "2 Ir at 2.47 and 2.54 Å and 4 Pt (2 at 2.52 and 2 at 2.67 Å)", "Ge2": "4 Ir (2 at 2.47 and 2 at 2.61 Å) and 2 Pt at 2.47 and 2.71 Å"}, "shortest_distances_of_other_pairs_Å": {"Ge–Ge": 2.99}, "lowest_mixture_of_other_formulas": [{"formula": "Ir3PtGe4", "space_group": "Pm", "share_of_atoms": 0.5, "formation_energy_eV_per_atom": -0.403, "structure_is_from": "OQMD"}, {"formula": "IrPt3Ge4", "space_group": "Pm", "share_of_atoms": 0.5, "formation_energy_eV_per_atom": -0.461, "structure_is_from": "OQMD"}], "energy_above_that_mixture_meV_per_atom": -25}, "structure": {"cell": {"a": 3.682, "b": 6.225, "c": 5.566}, "sites": [["Ir", "2a", 0, 0.0463, 0], ["Pt", "2b", 0.5, 0.4464, 0.008], ["Ge", "2a", 0, 0.3267, 0.6867], ["Ge", "2b", 0.5, 0.1555, 0.3098]], "relaxed_in": "r²SCAN", "before_relaxation": {"source": "a calculated one from the Open Quantum Materials Database", "space_group": "Pmc2_1", "cell": {"a": 3.655, "b": 6.312, "c": 5.625}, "sites": [["Ir", "2a", 0, 0.0479, 0], ["Pt", "2b", 0.5, 0.4454, 0.0056], ["Ge", "2a", 0, 0.3253, 0.686], ["Ge", "2b", 0.5, 0.157, 0.3085]]}}, "notes_on_the_results": {"notes": ["Another structure of this formula, one from OQMD in space group P2_1/m, lies 2 meV per atom above the crystal, which counts as a tie, and has nearly the same volume.", "The relaxed crystal is itself among the listed phases, one from OQMD.", "No lower state came from starting with parallel spins."]}, "run_times": {"relaxation_and_ground_state": ["The learned potential PET-MAD, first guess at the structure, which DFT may not use (8 atoms): 18 s on 4 vCPUs (AMD EPYC).", "Our DFT code, r²SCAN single point, 5 runs (8 atoms): from 15 s (72 k-points, spin-polarised) to 31 s (240 k-points, spin-polarised, light settings) on 4 vCPUs (AMD EPYC), summing to 1.9 min.", "Our DFT code, r²SCAN relaxation (8 atoms, 300 k-points, 7 steps): 14 s on 16 vCPUs (AMD EPYC).", "Our DFT code, r²SCAN single point with band energies (8 atoms, 360 k-points, bands at 300 k-points): 13 s on 16 vCPUs (AMD EPYC).", "Our DFT code, r²SCAN single point with density of states (8 atoms, 192 k-points, 1,536-point k-mesh for the density of states): 13 s on 16 vCPUs (AMD EPYC).", "Our DFT code, r²SCAN+SOC single point with density of states (8 atoms, 192 k-points, 1,536-point k-mesh for the density of states): 58 s on 16 vCPUs (AMD EPYC).", "Together these used 35 vCPU-minutes."]}}